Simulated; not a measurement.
{"formula": "Mn3Cu4Ge2", "space_group": "P-62m", "property": "orbital make-up of the electronic states", "method": {"name": "r²SCAN, with Löwdin's projections of the states", "program": "our DFT code", "known_error": "In our tests on 61 crystals, our DFT code and VASP agreed within 0.05 eV on a centre and 1 point on a share nine times in ten, but another choice of orbitals often changes a share by 10 to 60% of itself, and typically moves a centre by 0.1 eV, or by 0.3 for an early metal's d and 0.7 for a metal's p."}, "notes": ["Our DFT code projects the states on free atoms' orbitals, made orthogonal by Löwdin's method, and our own script averages over energy, so counts and shares are approximate.", "A shell's centre is the mean energy of the middle 80% of its filled states, over all its element's atoms, and its marks are the means around their 10% and 90% points. Its count includes its share of the bonds, so a formally empty shell has one too.", "Energies are from the Fermi level, and states are counted down to −12 eV, or −17 for Ge 4s and Ge 4p. A shell may have gaps between its marks, so its centre is a mean and needn't be a level. Weight in a distant band can pull a mark far out, and the centre too.", "Densities of states are of both spins, and are converged to about 5%, except beside narrow peaks and in dips. Those at the Fermi level are averaged over about 0.1 eV, so beside a steep edge they take in its tail.", "The rest of the states lies in shells that aren't named, such as most elements' outer s, or in no orbital, as between the atoms. Most metals' empty p shells aren't projected on, so their neighbours' counts and shares take in part of that weight.", "The remaining notes are on the crystal's structure and ground state.", "r²SCAN can give a metal moments that are too large, or that the real one lacks, and can choose the wrong order.", "r²SCAN's large moments on Mn made several metals' volumes over 5% too large in our tests."], "structure": {"cell": {"a": 6.979, "c": 2.834}, "sites": [["Mn", "3f", 0.3652, 0, 0], ["Cu", "1a", 0, 0, 0], ["Cu", "3g", 0.7071, 0, 0.5], ["Ge", "2d", "1/3", "2/3", 0.5]], "relaxed_in": "r²SCAN", "starting_structure": "a calculated one from the Alexandria database"}, "values": {"filled_shells": {"Mn 3d": {"electrons_per_atom": 5.7, "centre_eV": -3.04, "lower_mark_eV": -5.0, "upper_mark_eV": -1.1}, "Cu 3d": {"electrons_per_atom": 9.7, "centre_eV": -3.29, "lower_mark_eV": -4.6, "upper_mark_eV": -2.1}, "Ge 4s": {"electrons_per_atom": 1.5, "centre_eV": -9.45, "lower_mark_eV": -11.9, "upper_mark_eV": -2.9}, "Ge 4p": {"electrons_per_atom": 3.4, "centre_eV": -4.27, "lower_mark_eV": -7.6, "upper_mark_eV": -1.1}}, "states_at_the_fermi_level_per_eV_per_atom": 0.24, "mean_states_per_eV_per_atom_in_ranges_from_the_fermi_level": {"−1.5 to 0 eV": 0.45, "−0.3 to 0 eV": 0.32, "0 to 0.3 eV": 0.27, "0 to 1.5 eV": 0.51}, "shares_at_the_fermi_level_percent": {"Mn 3d": 40, "Ge 4p": 18, "Cu 3d": 11, "Ge 4s": 5, "the rest": 26}, "states_at_the_fermi_level_per_eV_per_atom_of_its_element": {"Mn 3d": 0.29, "Cu 3d": 0.06, "Ge 4s": 0.056, "Ge 4p": 0.2}}, "ground_state": {"method": "r²SCAN", "program": "our DFT code", "energy_above_hull_meV_per_atom": 56, "magnetic_order": "ferromagnetic"}, "notes_on_the_results": {"notes": ["Within 1.5 eV of the Fermi level the density of states, per eV and atom and averaged over about 0.1 eV, is highest (0.93) at +1.20 eV. Within 1.5 eV of the Fermi level it is lowest (0.24) at the Fermi level."]}, "run_times": {"this_property": ["Our DFT code, r²SCAN single point with density of states (9 atoms, 432 k-points, 2,783-point k-mesh for the density of states, spin-polarised): 56 s on 16 vCPUs (AMD EPYC)."]}}